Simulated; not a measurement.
{"title": "On CuCl₂(001), one Cu atom takes 2 NMe₂ in exchange for the surface's halide", "sort": "ligand exchange", "process": "A model of a step in thermal atomic layer etching. Materials and reagents are varied systematically, so this pair needn't be a known or workable etch.", "surface": "CuCl₂(001). The reacting atom is one of the top Cu atoms, chosen for its low coordination. It starts with 4 Cl as neighbours, of which no Cl is terminal.", "notation": "Each energy is that of its equation's right side less the left, so it's negative where energy is released. What isn't in square brackets is a gas. NMe₂ is dimethylamide.", "series": [{"series": "On chlorides, heavier halides and chlorinated surfaces, a metal atom takes 2 NMe₂ in exchange for the surface's halide", "what_changes": "the surface", "here": "CuCl₂(001)"}, {"series": "On CuCl₂(001), one Cu atom takes 2 of an anionic ligand in exchange for the surface's halide", "what_changes": "the ligand", "here": "NMe₂"}, {"series": "On CuCl₂(001), one Cu atom takes one NMe₂ after another", "what_changes": "their number", "here": 2}, {"series": "On chlorides, heavier halides and chlorinated surfaces, a metal atom takes as many NMe₂ as its valence", "what_changes": "the surface", "here": "CuCl₂(001)"}], "method": {"slab": "The slab was cut from the crystal, at r²SCAN+rVV10's lattice, as a stoichiometric and nonpolar one whose ending the learned potential PET-MAD chose. Both its sides were relaxed in r²SCAN+rVV10 before its lowest atoms were held. Its ions start in high spin, all parallel. The searches for lower electronic states keep that order, and no Hubbard U is used. For this record DFT relaxed all but the 30 held atoms of the slab's 90 (Cu₃₀Cl₆₀), in a periodic cell of 13.04 by 13.04 Å at 101° (1.67 nm²) that is 27.5 Å high.", "dft": "Plane-wave PAW DFT in our DFT code, with a cutoff of 570 eV (around which the plane waves fade out), the Γ point alone, Gaussian smearing of 0.02 eV and a dipole correction. Each gas is one molecule in a box, at the same cutoff. Structures were converged on r²SCAN+rVV10's own forces, to 0.03 eV/Å unless a doubt says otherwise, by our optimiser, in which a learned potential only chooses the next point. Each energy is then a single point with a search for lower electronic states, magnetic ones included. The values in HSE06-D3(BJ), rev-vdW-DF2 and RPBE are such single points on r²SCAN+rVV10's structures, and not those methods' own minima or saddles. RPBE has no dispersion term, so can put a state that dispersion binds, as it does a large adsorbed molecule, far too high.", "search": "Each changed surface was searched with the potential PET-MAD-S 1.6, learned from r²SCAN without spin, with D3(BJ) added, in 144 to 480 relaxations from random starts, short hot dynamics, ligands placed anew and hops of anions. The lowest forms were then annealed and ranked again by a second learned potential, for further starts. Only forms in which every ligand is whole and bonded to the reacting atom, and no other metal atom has moved by over 1.6 Å, were counted. Those counts include a deeper search, from new starts and with more moves of anions, for the surface with 2 NMe₂ on its Cu atom and 2 Cl fewer and the surface without its Cu atom and 2 Cl. The vacancy was also searched without the limit on moves, which gained 0.1 eV at most. Molecules' shapes and spins were searched with the learned potential OrbMol-v2. DFT relaxed the lowest one or few of each, and its own lowest is given. A lower form may exist.", "crystal": "The bulk crystal is CuCl₂ in the space group C2/m, relaxed in r²SCAN+rVV10, with a 7×7×4 mesh of k-points. It starts as a ferromagnet, and its largest moment in μB ends at 0.7 in HSE06-D3(BJ), 0.5 in RPBE, 0.5 in rev-vdW-DF2 and 0.6 in r²SCAN+rVV10."}, "known_errors": ["This sort missed our check against the temperatures at which chlorosilanes and TiCl₄ begin to etch fluoride powders, which tests only an order. Over 17 cases, the energy of an atom's whole removal from one flat face in r²SCAN+rVV10 put 28 of 38 like pairs (74%) in the measured order, where the mark was 75% and chance gives 50%. Those cases rest on seven slabs, and no other ligand or sort of surface was tested.", "A search with twice the effort and another seed led DFT to a form of one of the changed surfaces over 0.1 eV lower in 11 of 46 repeated cases (by up to 1.33 eV). Those repeats were made without any deeper search. On halides, slabs with 1.5 to 2.1 times the atoms changed 12 cases' energies by 0.076 eV on average (2.1% of their mean size), and by at most 0.22. VASP, on the same structures and where it found the same total moments, changed 26 cases' energies by 0.035 eV on average (1.3% of their mean size), and by at most 0.18. A finer k-mesh changed 24 cases' energies by 0.007 eV on average (0.2% of their mean size), and by at most 0.08.", "With two or more ligands on the atom, one search alone can miss a far lower form. ", "Molecules and crystals passed our check of the changes between like cases, against measured or tabulated enthalpies, which include the vibrations that these energies lack. r²SCAN+rVV10's mean errors, with their shares of the enthalpies' mean size, were 0.17 eV (5%) for 19 sublimations of halides, 0.10 eV (9%) for 13 gaseous dimers and adducts, 0.31 eV (33%) for 9 gas reactions that each exchange two to four F for Cl (half of it from InF₃ alone) and 0.33 eV (35%) for 4 reactions that form gaseous acetylacetonates. In the first two groups its values mostly lie above the enthalpies. On r²SCAN+rVV10's structures the four shares were 4, 8, 50 and 52% in HSE06-D3(BJ); 11, 10, 39 and 46% in rev-vdW-DF2; 43, 42, 41 and 53% in RPBE; 4, 5, 35 and 24% in ωB97M-V.", "Energies are electronic ones, extrapolated to no smearing, with no zero-point, thermal or entropy terms and no spin–orbit coupling. They hold for this slab and coverage, and the slab's size wasn't varied for this case.", "These are differences between minima. No barrier was calculated, nor any decomposition of the ligands, and each gas is the one written molecule, though some would condense or form larger ones."], "doubts": ["Some of these results are doubtful; see the notes after them."], "values": [{"quantity": "energy to take up the last ligand from its acid", "definition": "[the surface with 1 NMe₂ on its Cu atom and 1 Cl fewer] + HNMe₂ → [the surface with 2 NMe₂ on its Cu atom and 2 Cl fewer] + HCl", "eV": {"r²SCAN+rVV10": 1.01, "HSE06-D3(BJ)": 1.17, "rev-vdW-DF2": 0.67, "RPBE": 1.23}, "agreement": "The 3 methods with dispersion agree on the sign, and span 0.50 eV, or 50% of r²SCAN+rVV10's value. RPBE, without dispersion, has the same sign as r²SCAN+rVV10."}, {"quantity": "energy for the atom to leave with its ligands", "definition": "[the surface with 2 NMe₂ on its Cu atom and 2 Cl fewer] → [the surface without its Cu atom and 2 Cl] + Cu(NMe₂)₂", "eV": {"r²SCAN+rVV10": 2.77, "HSE06-D3(BJ)": 2.8, "rev-vdW-DF2": 2.31, "RPBE": -0.18}, "agreement": "The 3 methods with dispersion agree on the sign, and span 0.49 eV, or 18% of r²SCAN+rVV10's value. RPBE, without dispersion, has the opposite sign to r²SCAN+rVV10."}, {"quantity": "energy for the atom to leave as its plain halide", "definition": "[the starting surface] → [the surface without its Cu atom and 2 Cl] + CuCl₂", "eV": {"r²SCAN+rVV10": 3.57, "HSE06-D3(BJ)": 3.71, "rev-vdW-DF2": 2.79, "RPBE": 1.26}, "agreement": "The 3 methods with dispersion agree on the sign, and span 0.92 eV, or 26% of r²SCAN+rVV10's value. RPBE, without dispersion, has the same sign as r²SCAN+rVV10."}, {"quantity": "energy of the whole removal from this site", "definition": "[the starting surface] + 2 HNMe₂ → [the surface without its Cu atom and 2 Cl] + Cu(NMe₂)₂ + 2 HCl", "eV": {"r²SCAN+rVV10": 4.61, "HSE06-D3(BJ)": 4.98, "rev-vdW-DF2": 3.66, "RPBE": 2.36}, "agreement": "The 3 methods with dispersion agree on the sign, and span 1.32 eV, or 29% of r²SCAN+rVV10's value. RPBE, without dispersion, has the same sign as r²SCAN+rVV10."}, {"quantity": "energy of the whole removal from the bulk crystal", "definition": "[one Cu atom's share of the bulk crystal] + 2 HNMe₂ → Cu(NMe₂)₂ + 2 HCl", "eV": {"r²SCAN+rVV10": 3.05, "HSE06-D3(BJ)": 3.39, "rev-vdW-DF2": 2.44, "RPBE": 1.63}, "agreement": "The 3 methods with dispersion agree on the sign, and span 0.95 eV, or 31% of r²SCAN+rVV10's value. RPBE, without dispersion, has the same sign as r²SCAN+rVV10."}], "notes": ["In 5 of the slabs the program warned of a lower magnetic state than the order that is kept.", "In the search for the surface with 2 NMe₂ on its Cu atom and 2 Cl fewer, the learned potential met a form 0.63 eV below its own lowest, in which a ligand broke up or bonded to another atom than a metal's, and which DFT didn't calculate. That form was passed over, so the state may be metastable.", "For the surface with 2 NMe₂ on its Cu atom and 2 Cl fewer, a form whose total moment is 2 μB smaller lies only 0.20 eV higher in r²SCAN+rVV10. The other methods didn't calculate it.", "In RPBE and rev-vdW-DF2 a slab has next to no gap where r²SCAN+rVV10 gives it one, so those values are less sure.", "HSE06-D3(BJ)'s values are less sure, since the program warned of the surface with 2 NMe₂ on its Cu atom and 2 Cl fewer and the surface without its Cu atom and 2 Cl (lower energy magnetic state).", "rev-vdW-DF2's values are less sure, since the program warned of the starting surface, the surface with 1 NMe₂ on its Cu atom and 1 Cl fewer, the surface with 2 NMe₂ on its Cu atom and 2 Cl fewer, the surface without its Cu atom and 2 Cl and CuCl₂ (lower energy magnetic state, fractionally occupied shell).", "RPBE's values are less sure, since the program warned of the starting surface, the surface with 1 NMe₂ on its Cu atom and 1 Cl fewer, the surface with 2 NMe₂ on its Cu atom and 2 Cl fewer, the surface without its Cu atom and 2 Cl and CuCl₂ (lower energy magnetic state, changed orbitals)."], "states": {"about": "All of these are r²SCAN+rVV10's, unless a key names another method. An atom's number is its place in the cell, and a bonded neighbour is any atom within about 1.3 times the sum of the covalent radii. Atoms' moments are Hirshfeld's. A slab's gap and edges are those of the whole thin slab at its k-points, surface states and underside included, so they aren't the material's own. Where a molecule has no bound empty level, its LUMO is a state of its box. The dipole is the whole cell's, and is positive where its positive end is on top. Numbers differ from state to state. Positions are those of the reacting atom, its ligands and their bonded neighbours, or of the atoms around a vacancy, with the vacuum along +z.", "each": [{"state": "the starting surface", "formula": "Cu₃₀Cl₆₀", "bonded_neighbours_Å": {"Cu22": "Cl46 2.28, Cl54 2.28, Cl73 2.28, Cl81 2.28"}, "bonds_that_tie_it_to_the_surface_Å": {"Cu22": [2.28, 2.28, 2.28, 2.28]}, "bader_charges_e": {"Cu22": 1.01}, "moments_muB": {"cell": 30.0, "Cu22": 0.58, "sizes on the other Cu": "0.58 to 0.58"}, "gap_eV": {"r²SCAN+rVV10": 0.87, "HSE06-D3(BJ)": 2.53}, "band_edges_from_the_vacuum_eV": {"r²SCAN+rVV10": {"highest_filled": -7.12, "lowest_empty": -6.25}, "HSE06-D3(BJ)": {"highest_filled": -7.99, "lowest_empty": -5.46}}, "dipole_e_Å": 0.0, "positions_Å": "Cu22 5.84 7.99 13.11; Cl46 7.50 8.77 11.75; Cl54 5.40 6.21 11.75; Cl73 6.27 9.77 14.47; Cl81 4.18 7.21 14.47"}, {"state": "the surface with 1 NMe₂ on its Cu atom and 1 Cl fewer", "formula": "Cu₃₀C₂H₆NCl₅₉", "other_starts_relaxed_by_dft_lie_higher_by_eV": [0.34, 0.73], "bonded_neighbours_Å": {"Cu22": "N90 2.00, Cl54 2.28, Cl73 2.30, Cl46 2.39"}, "bonds_that_tie_it_to_the_surface_Å": {"Cu22": [2.28, 2.3, 2.39]}, "ligands'_bonds_to_metal_atoms_Å": ["NMe₂: N90–Cu22 2.00, N90–Cu25 2.00"], "rise_from_its_starting_place_Å": 0.43, "bader_charges_e": {"Cu22": 0.98, "N90": -1.06, "sum over the ligands": -0.24}, "moments_muB": {"cell": 30.0, "Cu22": 0.55, "N90": 0.32, "sizes on the other Cu": "0.55 to 0.58"}, "gap_eV": {"r²SCAN+rVV10": 0.38, "HSE06-D3(BJ)": 1.99}, "dipole_e_Å": 0.39}, {"state": "the surface with 2 NMe₂ on its Cu atom and 2 Cl fewer", "formula": "Cu₃₀C₄H₁₂N₂Cl₅₈", "other_starts_relaxed_by_dft_lie_higher_by_eV": [0.14, 0.2, 0.5], "bonded_neighbours_Å": {"Cu22": "N98 2.02, N89 2.02, Cl54 2.35, Cl46 2.35, Cl55 2.66"}, "bonds_that_tie_it_to_the_surface_Å": {"Cu22": [2.35, 2.35, 2.66]}, "ligands'_bonds_to_metal_atoms_Å": ["NMe₂: N89–Cu22 2.02, N89–Cu25 2.04", "NMe₂: N98–Cu18 2.04, N98–Cu22 2.02"], "rise_from_its_starting_place_Å": 0.72, "bader_charges_e": {"Cu22": 0.99, "N89": -1.05, "N98": -1.05, "sum over the ligands": -0.53}, "moments_muB": {"cell": 29.65, "Cu22": 0.5, "N89": 0.26, "N98": 0.26, "sizes on the other Cu": "0.53 to 0.58"}, "gap_eV": {"r²SCAN+rVV10": 0.03, "HSE06-D3(BJ)": 1.36}, "band_edges_from_the_vacuum_eV": {"HSE06-D3(BJ)": {"highest_filled": -6.32, "lowest_empty": -4.96}}, "dipole_e_Å": 0.77, "positions_Å": "Cu18 8.07 10.21 13.64; Cu22 6.17 7.72 13.83; Cu25 4.10 5.37 13.64; Cl46 7.47 8.67 12.12; Cl54 5.50 6.26 12.12; Cl55 8.15 6.10 14.57; N89 4.76 6.79 14.95; C90 3.61 7.66 15.16; C91 5.16 6.24 16.24; H92 3.36 8.15 14.22; H93 3.82 8.43 15.90; H94 2.74 7.10 15.51; H95 6.09 5.68 16.16; H96 4.38 5.57 16.62; H97 5.29 7.05 16.96; N98 6.80 9.29 14.94; C99 7.42 9.01 16.24; C100 5.73 10.25 15.14; H101 8.14 8.21 16.17; H102 6.65 8.73 16.96; H103 7.92 9.91 16.62; H104 5.22 10.41 14.20; H105 4.99 9.89 15.87; H106 6.11 11.21 15.51"}, {"state": "HNMe₂", "formula": "C₂H₇N", "bonded_neighbours_Å": {"H1": "N2 1.01"}, "bader_charges_e": {"H1": 0.34, "N2": -1.03}}, {"state": "HCl", "formula": "HCl", "bonded_neighbours_Å": {"H1": "Cl2 1.28"}, "bader_charges_e": {"H1": 0.29, "Cl2": -0.29}}, {"state": "the surface without its Cu atom and 2 Cl", "formula": "Cu₂₉Cl₅₈", "other_starts_relaxed_by_dft_lie_higher_by_eV": [0.18, 0.59], "bonded_neighbours_Å": {"Cl53": "Cu24 2.13, Cu10 2.65", "Cl45": "Cu18 2.13, Cu6 2.65", "Cu24": "Cl53 2.13, Cl84 2.23, Cl61 2.26, Cl81 2.55", "Cu18": "Cl45 2.13, Cl69 2.23, Cl39 2.26, Cl70 2.55", "Cu10": "Cl54 2.27, Cl51 2.28, Cl62 2.29, Cl59 2.32, Cl53 2.65", "Cu6": "Cl54 2.27, Cl51 2.28, Cl46 2.29, Cl43 2.32, Cl45 2.65"}, "moments_muB": {"cell": 29.0, "sizes on the other Cu": "0.57 to 0.59"}, "gap_eV": {"r²SCAN+rVV10": 0.5, "HSE06-D3(BJ)": 2.05}, "dipole_e_Å": 0.07, "positions_Å": "Cu6 9.26 7.32 13.03; Cu10 7.19 4.78 13.03; Cu18 7.91 10.75 12.78; Cu24 3.55 5.42 12.78; Cl45 7.45 8.87 11.88; Cl53 5.30 6.25 11.88"}, {"state": "Cu(NMe₂)₂", "formula": "CuC₄H₁₂N₂", "bonded_neighbours_Å": {"Cu1": "N11 1.77, N2 1.77"}, "bader_charges_e": {"Cu1": 0.67, "N2": -1.08, "N11": -1.08}, "moments_muB": {"molecule": 1.0, "N2": 0.28, "N11": 0.28, "Cu1": 0.26}, "homo_lumo_gap_eV": {"r²SCAN+rVV10": 1.32, "HSE06-D3(BJ)": 2.08}, "positions_Å": "Cu1 9.43 9.00 8.48; N2 7.91 8.11 8.29; C3 7.44 7.56 7.04; C4 6.99 7.85 9.37; H5 8.15 7.76 6.24; H6 6.47 7.98 6.76; H7 7.31 6.47 7.12; H8 7.35 8.27 10.30; H9 5.99 8.28 9.16; H10 6.84 6.77 9.51; N11 10.95 9.88 8.66; C12 11.88 10.13 7.59; C13 11.42 10.43 9.91; H14 11.51 9.71 6.65; H15 12.86 9.69 7.80; H16 12.04 11.21 7.44; H17 10.71 10.23 10.72; H18 12.39 9.99 10.20; H19 11.57 11.51 9.84"}, {"state": "CuCl₂", "formula": "CuCl₂", "bonded_neighbours_Å": {"Cu1": "Cl2 2.03, Cl3 2.03"}, "bader_charges_e": {"Cu1": 0.87, "Cl3": -0.43}, "moments_muB": {"molecule": 1.0, "Cu1": 0.49, "Cl2": 0.26, "Cl3": 0.26}}]}, "notes_on_the_results": {"doubts": ["In the surface with 2 NMe₂ on its Cu atom and 2 Cl fewer the gap has closed, or nearly, so electrons have probably moved in a way that this functional and cell describe poorly."]}, "run_times": ["r²SCAN+rVV10 relaxation in our DFT code, with the learned potential PET-MAD choosing the steps, 15 runs (87 to 106 atoms): 189 to 767 s each on 16 vCPUs (AMD EPYC, Intel Xeon).", "r²SCAN+rVV10 single point in our DFT code, with a search for lower electronic states, 15 runs (87 to 106 atoms): 120 to 500 s each on 16 vCPUs (AMD EPYC, AMD EPYC 9755, Intel Xeon, Intel Xeon Platinum 8488C).", "search for low forms with the learned potential PET-MAD and D3(BJ), 7 runs (87 to 106 atoms): 716 to 1,837 s each on 16 vCPUs (AMD EPYC, Intel Xeon).", "search for low forms with the learned potential PET-MAD and D3(BJ) (90 atoms): 885 s on 32 vCPUs (Intel Xeon).", "rev-vdW-DF2 single point in our DFT code, with a search for lower electronic states, 5 runs (87 to 106 atoms): 92 to 312 s each on 16 vCPUs (AMD EPYC, Intel Xeon 6975P-C).", "RPBE single point in our DFT code, with a search for lower electronic states, 5 runs (87 to 106 atoms): 75 to 161 s each on 16 vCPUs (AMD EPYC, Intel Xeon, Intel Xeon 6975P-C).", "HSE06-D3(BJ) single point in our DFT code, with a search for lower electronic states, 3 runs (87 to 90 atoms): 19 to 24 s each on one H200.", "anneals by molecular dynamics, and relaxations with a learned potential, and not DFT, 4 runs (87 to 106 atoms): 73 to 111 s each on one shared H100.", "HSE06-D3(BJ) single point in our DFT code, with a search for lower electronic states (98 atoms): 1,444 s on 16 vCPUs (Intel Xeon Platinum 8488C).", "HSE06-D3(BJ) single point in our DFT code, with a search for lower electronic states (106 atoms): 32 s on one H100.", "search for a molecule's low forms with the learned potential OrbMol-v2, 4 runs (2 to 19 atoms): 9 to 97 s each on 8 vCPUs (AMD EPYC).", "r²SCAN+rVV10 relaxation of a molecule in our DFT code, with the learned potential OrbMol-v2 choosing the steps, 4 runs (2 to 19 atoms): 13 to 266 s each on 16 vCPUs (AMD EPYC).", "r²SCAN+rVV10 single point of a molecule in our DFT code, with a search for lower electronic states, 3 runs (2 to 10 atoms): 37 to 78 s each on 8 vCPUs (AMD EPYC).", "rev-vdW-DF2 single point of a molecule in our DFT code, with a search for lower electronic states, 3 runs (2 to 10 atoms): 21 to 66 s each on 8 vCPUs (AMD EPYC).", "RPBE single point of a molecule in our DFT code, with a search for lower electronic states, 3 runs (2 to 10 atoms): 9 to 74 s each on 8 vCPUs (AMD EPYC).", "HSE06-D3(BJ) single point of a molecule in our DFT code, with a search for lower electronic states, 2 runs (2 to 10 atoms): 17 to 29 s each on 8 vCPUs (AMD EPYC).", "ωB97M-V single point of a molecule in our DFT code, with a search for lower electronic states, 2 runs (2 to 10 atoms): 60 to 83 s each on 8 vCPUs (AMD EPYC).", "r²SCAN+rVV10 single point of a molecule in our DFT code, with a search for lower electronic states (19 atoms): 134 s on 16 vCPUs (AMD EPYC 9755).", "rev-vdW-DF2 single point of a molecule in our DFT code, with a search for lower electronic states (19 atoms): 58 s on 16 vCPUs (AMD EPYC).", "RPBE single point of a molecule in our DFT code, with a search for lower electronic states (19 atoms): 51 s on 16 vCPUs (AMD EPYC 9755).", "HSE06-D3(BJ) single point of a molecule in our DFT code, with a search for lower electronic states (19 atoms): 112 s on 16 vCPUs (AMD EPYC 9755).", "ωB97M-V single point of a molecule in our DFT code, with a search for lower electronic states (19 atoms): 383 s on 16 vCPUs (Intel Xeon 6975P-C).", "HSE06-D3(BJ) single point of a molecule in our DFT code, with a search for lower electronic states (3 atoms): 17 s on one H200.", "ωB97M-V single point of a molecule in our DFT code, with a search for lower electronic states (3 atoms): 19 s on one H200.", "r²SCAN+rVV10 single point of the bulk crystal in our DFT code, with a search for lower electronic states (3 atoms): 8 s on 16 vCPUs (AMD EPYC).", "rev-vdW-DF2 single point of the bulk crystal in our DFT code, with a search for lower electronic states (3 atoms): 7 s on 16 vCPUs (AMD EPYC).", "RPBE single point of the bulk crystal in our DFT code, with a search for lower electronic states (3 atoms): 7 s on 16 vCPUs (AMD EPYC).", "HSE06-D3(BJ) single point of the bulk crystal in our DFT code, with a search for lower electronic states (3 atoms): 12 s on one H100."]}